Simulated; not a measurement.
{"formula": "Sr2AgN", "space_group": "Cmcm", "property": "optical response and colour of a metal", "method": {"name": "r²SCAN", "program": "dft", "known_error": "In our tests on 21 metals, its reflectance near 633 nm missed the measured one by 4 percentage points in the median, but by 19 to 28 in copper, TiN and AuAl₂, and in an earlier test by 38 in VN."}, "notes": ["The spectrum is that of independent particles, without local fields or spin–orbit coupling. The free electrons' damping isn't calculated, but taken as 0.1 eV. The transitions between bands are smeared by 0.1 eV, and their lifetimes, which would smooth peaks and dips, are left out.", "A reflectance is a flat surface's at normal incidence, and the colour is that of its mirror reflection in daylight. They and ε are means over polarisations. The film is free-standing and has that mean ε, and the sunlight is AM1.5G. The sphere is far smaller than the wavelength, and a value for a range is a mean over photon energy.", "r²SCAN puts the filled d bands of Ag too high, so any transitions from them begin too low, in a true metal by some tenths of an eV."], "caution": "Some of these results are doubtful; see the notes after them.", "values": {"unscreened_plasma_energy_of_free_electrons_eV": null, "polarisation_of_plasmon_and_onset": "none, as they are those of the mean ε", "lowest_plasmon_eV": null, "interband_onset_eV": null, "reflectance_percent": {"450 nm": 43, "550 nm": 48, "633 nm": 48, "650 nm": 48}, "permittivity_at_633_nm": {"ε1": 1.7, "ε2": 14}, "interband_ε2": {"0.5 eV": 3.2, "0.75 eV": 0.96, "1 eV": 2.9, "1.25 eV": 12, "1.5 eV": 17, "2 eV": 14, "3 eV": 6.3, "5 eV": 3.0}, "colour_CIELAB": {"L*": 74, "a*": -1, "b*": 5, "C*": 5}, "sunlight_absorbed_by_an_opaque_piece_percent": 55, "daylight_through_a_10_nm_film_percent": 37, "width_of_hyperbolic_range_eV": 0.54, "absorption_of_a_small_sphere_in_water_um2_per_um3": {"400 to 700 nm": 28, "700 to 1350 nm": 4.3}, "mean_interband_ε2_from_800_to_2500_nm": 7.1}, "structure": {"cell": {"a": 3.781, "b": 19.47, "c": 5.261}, "sites": [["Sr", "4c", 0, 0.1046, 0.25], ["Sr", "4c", 0, 0.2848, 0.25], ["Ag", "4c", 0, 0.4653, 0.25], ["N", "4c", 0, 0.6932, 0.25]], "relaxed_in": "r²SCAN", "starting_structure": "a calculated one from the Open Quantum Materials Database"}, "ground_state": {"method": "r²SCAN", "program": "dft", "energy_above_hull_meV_per_atom": 10, "magnetic_order": "none"}, "notes_on_the_results": {"notes": ["In this method it is a semimetal, whose few free carriers depend on how the Fermi level is smeared. Their plasma energy comes out about 1.4 eV (1.8 along a, 0.4 along b and 1.5 along c), which is too rough to count as a value, and the plasmon gets none either.", "Up to 8 eV, the mean ε₂ of the transitions between bands has a local peak of 18 at 1.6 eV. It is already over 1 at 0.3 eV, the lowest energy that is looked at, so no onset is given.", "At 633 nm, by axis, ε is 2.9 + 12i along a, 7.7 + 17i along b and −5.4 + 12i along c. Depending on the polarisation, it reflects 41% along a, 46% along b and 57% along c, a contrast of 16 points.", "Between 0.5 and 5 eV, a small sphere of it in water absorbs with its most prominent peak at 3.56 eV, where its cross-section for each volume is 68 μm² per μm³ and ε is −2.3 + 3.6i for the polarisation that absorbs most. The sphere's plasmon needs ε₁ near −3.5 and a small ε₂.", "From 0.3 eV, the lowest energy that is looked at, to 0.84 eV the crystal is hyperbolic: ε₁ is negative for one polarisation and positive for another, and in both larger in size than ε₂. The loss matters least at 0.60 eV, where ε is −21 + 4.7i along a, 12 + 1.3i along b and 5.4 + 1.4i along c. Its upper end is set by the negative ε₁, and just beyond it ε is −1.7 + 1.7i along a.", "The remaining notes are on the crystal's structure and ground state.", "The ground state's bands, in r²SCAN, touch or overlap only slightly, and that functional can close a real gap."]}, "run_times": {"this_property": ["r²SCAN single point with independent-particle optics (8 atoms, 336 k-points, 75 empty bands): 22 min on 4 vCPUs (AMD EPYC)."]}}